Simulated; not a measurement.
{"material": "amorphous Al₀.₈Y₀.₂O₁.₅ on GaAs", "family": "amorphous insulators on silicon, germanium and other cubic channels", "design": {"channel": "GaAs", "host": "Al", "guest": "Y", "share": 0.2, "nitrogen": 0}, "what": "one periodic stack of amorphous Al₀.₈Y₀.₂O₁.₅ and GaAs(001), with two interfaces", "formula": "Al48Ga48Y12As40O102", "method": "A stack is periodic, with two abrupt interfaces on GaAs(001), and has no native oxide, interlayer, hydrogen or fixed charge. Both of the channel's faces end in Ga. The insulator has just enough extra anions to take the electrons of the faces' cut bonds. The insulator was melted and quenched between the faces by the learned potential PET-MAD, with every mass set to 25 u, under restraints that keep the channel whole, its back bonds free of anions, the anions apart and the film unpolarised. Then r²SCAN relaxed it for up to about eight steps at one k-point, with the channel's inner planes held, and lined up the two sides by the potentials at their atoms. The insulator's edges are medians over 6 cells of the glass alone, which PET-MAD quenched and r²SCAN relaxed. They are from PBE0 with 1/ε∞ of exact exchange, in one snapshot of PET-MAD's zero-point and 300 K vibrations. The channel's edges are HSE06's at r²SCAN's lattice, with the valence edge raised as spin–orbit coupling raises r²SCAN's. The code is our DFT code, but for the channel's lattice and spin–orbit shift and the glass's ε∞, which are VASP's.", "check_against_measurements": {"summary": "This method failed its check, against internal photoemission from one group on 12 channels and photoemission from seven groups on silicon. Between channels, a change in the insulator's conduction edge over the channel's valence edge was 0.68 eV off (root mean square), where 0.5 was allowed and predicting no change gives 0.70. A change of insulator was 0.69 eV off for electrons, against 0.64, and 0.87 for holes, against 0.92. Without silica, both were about twice as far off as predicting no change. Against internal photoemission, the conduction edges of insulators other than silica lay 0.5 eV too low on silicon, on average, and 0.5 eV too high on germanium. Barriers for holes were 0.7 eV too high on average, and Al₂O₃'s and HfO₂'s on silicon 0.9 to 2.3 eV too high. Nine of the alloy channels weren't compared, SiGe among them. The channel's gap, which the barrier for electrons subtracts, is unchecked, as are the density, the permittivity and the bonds.", "properties": {}}, "caveats": ["The potential feels no long-range field, and it sets where the ions near the interface end up, and so the interface's dipole. Melting eight pairs again in r²SCAN moved their mean barriers by up to 0.7 eV, and the standard errors leave that out.", "A stack has a gap if r²SCAN gives it over 0.3 eV at its one k-point. The others are averaged in, and the mean is unsound if they are the majority.", "By our own rule, a cell is partly crystallised if its cations' strongest Bragg peak is over half a perfect crystal's. Glassy ones have 0.15 to 0.4 of it, and some lie between.", "The hybrid's gaps of these glasses can miss those of real films by about 2 eV either way. Silica's is 9.9 eV against a measured 8.9 (Afanas'ev and Stesmans, 2000)."], "against_photoemission": "This very pair wasn't compared. In the check's Al₂O₃ on GaAs, the insulator's conduction edge over the channel's valence edge is 0.12 eV below one group's measured value, and the barrier for holes is 1.19 eV above what follows from that group's gap of the insulator. This design may miss by another amount.", "this_stack": {"electron_barrier_ev": 2.091, "hole_barrier_ev": 3.569, "r2scan_gap_at_one_k_point_ev": 1.747}, "mean_of_all_stacks": {"electron_barrier_ev": 2.102, "hole_barrier_ev": 3.559, "percent_with_a_gap": 100.0}, "partly_crystallised": false, "strongest_bragg_peak_of_the_cations": 0.151, "mean_atom_of_the_channel_faces": {"bonds_to_insulator_anions": 2.0, "bonds_to_insulator_cations": 0.062, "bonds_along_the_face": 0.0, "share_with_under_four_bonds": 0.0}, "largest_force_left_ev_angstrom": 0.364, "quench_ps": 13.8, "structure_from_learned_potential": {"lattice_angstrom": [[11.336, 0.0, 0.0], [0.0, 11.336, 0.0], [0.0, 0.0, 32.252]], "sites_fractional": [["Ga", 0.0084, 0.0152, 0.4193], ["Ga", 0.2575, 0.2762, 0.4519], ["Ga", 0.0311, 0.5276, 0.4377], ["Ga", 0.2551, 0.7512, 0.4468], ["Ga", 0.5192, 0.038, 0.4368], ["Ga", 0.715, 0.2467, 0.4347], ["Ga", 0.4802, 0.4609, 0.4494], ["Ga", 0.7957, 0.7758, 0.4406], ["As", 0.1346, 0.3773, 0.399], ["As", 0.3624, 0.1328, 0.3979], ["As", 0.1461, 0.8745, 0.3927], ["As", 0.3804, 0.6196, 0.4043], ["As", 0.6105, 0.3836, 0.3928], ["As", 0.8642, 0.1446, 0.391], ["As", 0.631, 0.8784, 0.4012], ["As", 0.8795, 0.6246, 0.3955], ["Ga", 0.0041, 0.2581, 0.3511], ["Ga", 0.2571, 0.0042, 0.3501], ["Ga", 0.006, 0.7537, 0.3521], ["Ga", 0.2583, 0.5047, 0.3537], ["Ga", 0.4923, 0.2487, 0.3514], ["Ga", 0.7483, 0.9997, 0.3515], ["Ga", 0.5035, 0.7491, 0.3562], ["Ga", 0.7498, 0.503, 0.3518], ["As", 0.125, 0.125, 0.3076], ["As", 0.375, 0.375, 0.3076], ["As", 0.125, 0.625, 0.3076], ["As", 0.375, 0.875, 0.3076], ["As", 0.625, 0.125, 0.3076], ["As", 0.875, 0.375, 0.3076], ["As", 0.625, 0.625, 0.3076], ["As", 0.875, 0.875, 0.3076], ["Ga", 0.0, 0.0, 0.2636], ["Ga", 0.25, 0.25, 0.2636], ["Ga", 0.0, 0.5, 0.2636], ["Ga", 0.25, 0.75, 0.2636], ["Ga", 0.5, 0.0, 0.2636], ["Ga", 0.75, 0.25, 0.2636], ["Ga", 0.5, 0.5, 0.2636], ["Ga", 0.75, 0.75, 0.2636], ["As", 0.125, 0.375, 0.2197], ["As", 0.375, 0.125, 0.2197], ["As", 0.125, 0.875, 0.2197], ["As", 0.375, 0.625, 0.2197], ["As", 0.625, 0.375, 0.2197], ["As", 0.875, 0.125, 0.2197], ["As", 0.625, 0.875, 0.2197], ["As", 0.875, 0.625, 0.2197], ["Ga", 0.0, 0.25, 0.1757], ["Ga", 0.25, 0.0, 0.1757], ["Ga", 0.0, 0.75, 0.1757], ["Ga", 0.25, 0.5, 0.1757], ["Ga", 0.5, 0.25, 0.1757], ["Ga", 0.75, 0.0, 0.1757], ["Ga", 0.5, 0.75, 0.1757], ["Ga", 0.75, 0.5, 0.1757], ["As", 0.125, 0.125, 0.1318], ["As", 0.375, 0.375, 0.1318], ["As", 0.125, 0.625, 0.1318], ["As", 0.375, 0.875, 0.1318], ["As", 0.625, 0.125, 0.1318], ["As", 0.875, 0.375, 0.1318], ["As", 0.625, 0.625, 0.1318], ["As", 0.875, 0.875, 0.1318], ["Ga", 0.0013, 0.0042, 0.0894], ["Ga", 0.2533, 0.2531, 0.0859], ["Ga", 0.999, 0.5011, 0.0898], ["Ga", 0.2459, 0.7601, 0.0895], ["Ga", 0.5001, 0.0032, 0.0862], ["Ga", 0.7466, 0.2519, 0.0863], ["Ga", 0.4999, 0.5056, 0.0859], ["Ga", 0.7417, 0.7512, 0.0869], ["As", 0.1283, 0.394, 0.0445], ["As", 0.3961, 0.147, 0.0422], ["As", 0.1375, 0.8987, 0.0452], ["As", 0.3727, 0.644, 0.0453], ["As", 0.6404, 0.3913, 0.0364], ["As", 0.8849, 0.1339, 0.0454], ["As", 0.6245, 0.8776, 0.0397], ["As", 0.8753, 0.6247, 0.046], ["Ga", 0.01, 0.2626, 0.002], ["Ga", 0.2792, 0.0211, 0.9986], ["Ga", 0.0029, 0.7653, 0.0127], ["Ga", 0.2144, 0.5602, 0.004], ["Ga", 0.4888, 0.3227, 0.9894], ["Ga", 0.7937, 0.9782, 0.0063], ["Ga", 0.4629, 0.7855, 0.9966], ["Ga", 0.8064, 0.4831, 0.9927], ["Al", 0.7899, 0.0811, 0.6344], ["O", 0.6105, 0.6576, 0.7888], ["Y", 0.8998, 0.0751, 0.759], ["O", 0.0407, 0.0575, 0.4729], ["O", 0.8093, 0.3573, 0.8777], ["O", 0.5958, 0.1976, 0.9104], ["Al", 0.0587, 0.157, 0.513], ["O", 0.8958, 0.1521, 0.8239], ["Al", 0.588, 0.981, 0.608], ["O", 0.1699, 0.2679, 0.5049], ["O", 0.9807, 0.4772, 0.4897], ["Al", 0.1095, 0.1907, 0.6887], ["Al", 0.0642, 0.6525, 0.9264], ["O", 0.3848, 0.5439, 0.7746], ["O", 0.656, 0.5857, 0.88], ["O", 0.0764, 0.8143, 0.6752], ["O", 0.1189, 0.1923, 0.9702], ["Al", 0.5516, 0.4608, 0.654], ["O", 0.8785, 0.7245, 0.7604], ["Al", 0.3305, 0.6348, 0.6764], ["Y", 0.7106, 0.6647, 0.7365], ["Al", 0.4606, 0.3119, 0.5812], ["Al", 0.395, 0.9788, 0.919], ["Al", 0.9159, 0.2962, 0.8435], ["Al", 0.181, 0.3737, 0.5494], ["Al", 0.0627, 0.5333, 0.8045], ["Y", 0.4116, 0.8914, 0.8278], ["Al", 0.7714, 0.8327, 0.6636], ["Y", 0.0541, 0.6939, 0.6218], ["O", 0.3889, 0.1804, 0.5545], ["O", 0.1879, 0.4836, 0.835], ["O", 0.5988, 0.1648, 0.4624], ["Al", 0.7046, 0.3551, 0.7252], ["O", 0.8593, 0.4639, 0.6242], ["O", 0.5948, 0.2249, 0.8207], ["Al", 0.7903, 0.6549, 0.9032], ["O", 0.8109, 0.4739, 0.7149], ["O", 0.8356, 0.9876, 0.522], ["O", 0.0922, 0.6592, 0.9808], ["Y", 0.0584, 0.6623, 0.5215], ["O", 0.4242, 0.8292, 0.7601], ["O", 0.1852, 0.5291, 0.5437], ["O", 0.56, 0.5103, 0.5], ["Al", 0.4604, 0.8779, 0.5107], ["O", 0.7549, 0.3515, 0.4762], ["Al", 0.3505, 0.6943, 0.7654], ["O", 0.2619, 0.2092, 0.6899], ["Al", 0.4803, 0.1834, 0.5084], ["O", 0.6108, 0.3284, 0.6818], ["Al", 0.6641, 0.0613, 0.9225], ["O", 0.4173, 0.6452, 0.5652], ["O", 0.4793, 0.1114, 0.7121], ["O", 0.4022, 0.3239, 0.4735], ["O", 0.9036, 0.9002, 0.438], ["O", 0.1702, 0.7542, 0.5752], ["O", 0.8047, 0.2469, 0.7399], ["O", 0.0481, 0.1849, 0.7397], ["O", 0.537, 0.4383, 0.6021], ["O", 0.4614, 0.0247, 0.4913], ["O", 0.0214, 0.3142, 0.6711], ["O", 0.5105, 0.4163, 0.9407], ["O", 0.4122, 0.7601, 0.6639], ["Al", 0.3488, 0.1729, 0.7328], ["Al", 0.8014, 0.5465, 0.6654], ["Al", 0.1359, 0.4076, 0.8806], ["O", 0.6492, 0.081, 0.6557], ["O", 0.2871, 0.575, 0.9532], ["Y", 0.3578, 0.8158, 0.5997], ["Al", 0.6513, 0.6857, 0.8383], ["O", 0.8574, 0.9285, 0.8058], ["Al", 0.2477, 0.2367, 0.947], ["O", 0.2031, 0.9039, 0.8239], ["O", 0.6835, 0.6382, 0.5655], ["O", 0.3318, 0.3408, 0.9772], ["Al", 0.1745, 0.989, 0.7804], ["O", 0.047, 0.6982, 0.8181], ["O", 0.4622, 0.4152, 0.8372], ["O", 0.9305, 0.6403, 0.5729], ["O", 0.8409, 0.7671, 0.4958], ["O", 0.2575, 0.3473, 0.9061], ["Al", 0.5678, 0.1301, 0.8603], ["O", 0.4574, 0.23, 0.6293], ["Y", 0.4944, 0.9054, 0.6995], ["Al", 0.8733, 0.1033, 0.5574], ["O", 0.9217, 0.9475, 0.8883], ["Al", 0.8839, 0.3702, 0.507], ["O", 0.3189, 0.3899, 0.5774], ["O", 0.8657, 0.9714, 0.6668], ["O", 0.5655, 0.8026, 0.8577], ["O", 0.4378, 0.0486, 0.8658], ["O", 0.1041, 0.0713, 0.6548], ["O", 0.5168, 0.9081, 0.5633], ["O", 0.3574, 0.8438, 0.8929], ["Al", 0.8647, 0.871, 0.93], ["Y", 0.6174, 0.3986, 0.885], ["O", 0.3329, 0.8128, 0.4906], ["O", 0.9068, 0.3573, 0.9709], ["O", 0.2935, 0.0718, 0.7687], ["O", 0.0595, 0.8552, 0.5162], ["O", 0.0417, 0.5065, 0.909], ["Y", 0.3018, 0.1162, 0.616], ["O", 0.9044, 0.8675, 0.9847], ["Al", 0.5102, 0.3266, 0.7967], ["Al", 0.3499, 0.5311, 0.8321], ["Al", 0.5499, 0.6344, 0.536], ["O", 0.7254, 0.7872, 0.9249], ["O", 0.5732, 0.7673, 0.5068], ["Al", 0.3017, 0.5493, 0.5806], ["O", 0.7304, 0.0458, 0.5843], ["O", 0.59, 0.4122, 0.7575], ["O", 0.7811, 0.0196, 0.9517], ["Al", 0.5452, 0.1872, 0.6701], ["O", 0.3742, 0.5654, 0.8857], ["O", 0.1776, 0.7138, 0.8961], ["Y", 0.7258, 0.8354, 0.5484], ["O", 0.2557, 0.68, 0.7226], ["O", 0.9947, 0.881, 0.6035], ["Al", 0.9382, 0.915, 0.4914], ["O", 0.9176, 0.226, 0.5215], ["O", 0.2443, 0.9646, 0.5833], ["O", 0.3113, 0.0945, 0.9426], ["O", 0.357, 0.8954, 0.9745], ["O", 0.8779, 0.1911, 0.6114], ["Al", 0.0209, 0.944, 0.652], ["O", 0.2502, 0.6009, 0.6311], ["O", 0.0382, 0.0683, 0.5572], ["O", 0.8544, 0.6945, 0.6669], ["O", 0.0649, 0.3397, 0.5821], ["O", 0.0657, 0.5403, 0.7508], ["O", 0.8077, 0.5238, 0.9364], ["O", 0.9312, 0.723, 0.9187], ["O", 0.8069, 0.7072, 0.8471], ["O", 0.5499, 0.9571, 0.9311], ["Al", 0.4408, 0.4465, 0.7378], ["O", 0.0556, 0.9351, 0.7544], ["Al", 0.8966, 0.7777, 0.8112], ["O", 0.7873, 0.4296, 0.5452], ["Al", 0.6565, 0.3959, 0.5173], ["Al", 0.1053, 0.9146, 0.5646], ["O", 0.3956, 0.3063, 0.7581], ["O", 0.4457, 0.9819, 0.6351], ["O", 0.4251, 0.5049, 0.6879], ["Al", 0.5766, 0.8096, 0.9125], ["O", 0.9658, 0.4076, 0.8083], ["O", 0.6505, 0.5693, 0.6706], ["Al", 0.361, 0.4547, 0.9293], ["Al", 0.9137, 0.4059, 0.9172], ["Al", 0.8449, 0.0189, 0.8505], ["O", 0.6814, 0.8549, 0.6208], ["O", 0.1284, 0.6486, 0.4576], ["Y", 0.0599, 0.7366, 0.7347], ["Al", 0.96, 0.3255, 0.6204], ["O", 0.0216, 0.3045, 0.8839], ["O", 0.5707, 0.2853, 0.5378], ["O", 0.4832, 0.7187, 0.9439], ["Y", 0.9708, 0.3706, 0.737], ["O", 0.3026, 0.6964, 0.8194], ["Al", 0.1747, 0.762, 0.8441], ["Al", 0.3367, 0.6959, 0.9155], ["O", 0.6975, 0.0406, 0.8679], ["O", 0.6744, 0.8354, 0.7066], ["Al", 0.8078, 0.5513, 0.577]]}, "structure_after_r2scan": {"lattice_angstrom": [[11.336, 0.0, 0.0], [0.0, 11.336, 0.0], [0.0, 0.0, 32.252]], "sites_fractional": [["Ga", 0.0018, 0.9918, 0.4199], ["Ga", 0.2616, 0.2762, 0.4494], ["Ga", 0.0243, 0.5108, 0.4356], ["Ga", 0.2439, 0.737, 0.4421], ["Ga", 0.5242, 0.02, 0.4395], ["Ga", 0.717, 0.2241, 0.4346], ["Ga", 0.4847, 0.4651, 0.4463], ["Ga", 0.7832, 0.7673, 0.4394], ["As", 0.1326, 0.3681, 0.3961], ["As", 0.3671, 0.1242, 0.4017], ["As", 0.1394, 0.861, 0.3896], ["As", 0.3838, 0.6186, 0.401], ["As", 0.614, 0.3704, 0.394], ["As", 0.8686, 0.1324, 0.3913], ["As", 0.629, 0.8722, 0.3984], ["As", 0.8739, 0.6174, 0.3958], ["Ga", 0.0015, 0.2541, 0.3506], ["Ga", 0.2545, 0.0016, 0.3515], ["Ga", 0.9975, 0.7444, 0.3508], ["Ga", 0.2563, 0.5018, 0.3534], ["Ga", 0.4898, 0.2439, 0.3522], ["Ga", 0.7472, 0.9971, 0.3508], ["Ga", 0.4993, 0.7471, 0.354], ["Ga", 0.7459, 0.4961, 0.352], ["As", 0.125, 0.125, 0.3076], ["As", 0.375, 0.375, 0.3076], ["As", 0.125, 0.625, 0.3076], ["As", 0.375, 0.875, 0.3076], ["As", 0.625, 0.125, 0.3076], ["As", 0.875, 0.375, 0.3076], ["As", 0.625, 0.625, 0.3076], ["As", 0.875, 0.875, 0.3076], ["Ga", 0.0, 0.0, 0.2636], ["Ga", 0.25, 0.25, 0.2636], ["Ga", 0.0, 0.5, 0.2636], ["Ga", 0.25, 0.75, 0.2636], ["Ga", 0.5, 0.0, 0.2636], ["Ga", 0.75, 0.25, 0.2636], ["Ga", 0.5, 0.5, 0.2636], ["Ga", 0.75, 0.75, 0.2636], ["As", 0.125, 0.375, 0.2197], ["As", 0.375, 0.125, 0.2197], ["As", 0.125, 0.875, 0.2197], ["As", 0.375, 0.625, 0.2197], ["As", 0.625, 0.375, 0.2197], ["As", 0.875, 0.125, 0.2197], ["As", 0.625, 0.875, 0.2197], ["As", 0.875, 0.625, 0.2197], ["Ga", 0.0, 0.25, 0.1757], ["Ga", 0.25, 0.0, 0.1757], ["Ga", 0.0, 0.75, 0.1757], ["Ga", 0.25, 0.5, 0.1757], ["Ga", 0.5, 0.25, 0.1757], ["Ga", 0.75, 0.0, 0.1757], ["Ga", 0.5, 0.75, 0.1757], ["Ga", 0.75, 0.5, 0.1757], ["As", 0.125, 0.125, 0.1318], ["As", 0.375, 0.375, 0.1318], ["As", 0.125, 0.625, 0.1318], ["As", 0.375, 0.875, 0.1318], ["As", 0.625, 0.125, 0.1318], ["As", 0.875, 0.375, 0.1318], ["As", 0.625, 0.625, 0.1318], ["As", 0.875, 0.875, 0.1318], ["Ga", 0.0013, 0.0016, 0.0895], ["Ga", 0.2525, 0.2517, 0.086], ["Ga", 0.9988, 0.4991, 0.0896], ["Ga", 0.2474, 0.7571, 0.0894], ["Ga", 0.5032, 0.9989, 0.086], ["Ga", 0.7457, 0.2508, 0.0866], ["Ga", 0.5014, 0.5024, 0.0863], ["Ga", 0.742, 0.7481, 0.0864], ["As", 0.1219, 0.3832, 0.0442], ["As", 0.3884, 0.1342, 0.0416], ["As", 0.1316, 0.8889, 0.0448], ["As", 0.368, 0.6332, 0.0454], ["As", 0.6316, 0.3817, 0.0371], ["As", 0.877, 0.1231, 0.0458], ["As", 0.6191, 0.8676, 0.0388], ["As", 0.8684, 0.6136, 0.0452], ["Ga", 0.0022, 0.2465, 0.0029], ["Ga", 0.2691, 0.0044, 0.9984], ["Ga", 0.9975, 0.7527, 0.0125], ["Ga", 0.2081, 0.5474, 0.0048], ["Ga", 0.4733, 0.2996, 0.9933], ["Ga", 0.7886, 0.9664, 0.0055], ["Ga", 0.4558, 0.7695, 0.9957], ["Ga", 0.7971, 0.4653, 0.9929], ["Al", 0.7576, 0.0414, 0.6233], ["O", 0.6017, 0.6241, 0.7883], ["Y", 0.8791, 0.0484, 0.7595], ["O", 0.0678, 0.0262, 0.4687], ["O", 0.7941, 0.3316, 0.878], ["O", 0.5828, 0.1723, 0.9061], ["Al", 0.0815, 0.1273, 0.5062], ["O", 0.8802, 0.1234, 0.8245], ["Al", 0.5487, 0.936, 0.603], ["O", 0.1785, 0.2472, 0.502], ["O", 0.9876, 0.4514, 0.4883], ["Al", 0.0884, 0.1539, 0.6865], ["Al", 0.052, 0.6274, 0.9273], ["O", 0.3697, 0.5104, 0.7769], ["O", 0.6426, 0.5612, 0.8807], ["O", 0.055, 0.7783, 0.673], ["O", 0.1086, 0.1698, 0.9721], ["Al", 0.5245, 0.4246, 0.6557], ["O", 0.8629, 0.6936, 0.7595], ["Al", 0.3177, 0.5983, 0.6789], ["Y", 0.6972, 0.6333, 0.7348], ["Al", 0.4495, 0.2596, 0.5823], ["Al", 0.3815, 0.9533, 0.9195], ["Al", 0.9002, 0.2678, 0.844], ["Al", 0.1705, 0.3372, 0.5497], ["Al", 0.0471, 0.4996, 0.8031], ["Y", 0.393, 0.861, 0.8285], ["Al", 0.7506, 0.7989, 0.6598], ["Y", 0.05, 0.6578, 0.6194], ["O", 0.4202, 0.1128, 0.5592], ["O", 0.172, 0.452, 0.8349], ["O", 0.6095, 0.14, 0.4681], ["Al", 0.6859, 0.3244, 0.726], ["O", 0.8435, 0.4298, 0.6227], ["O", 0.5707, 0.1667, 0.8125], ["Al", 0.7782, 0.6312, 0.9032], ["O", 0.79, 0.4432, 0.7132], ["O", 0.8476, 0.9593, 0.5325], ["O", 0.0867, 0.6454, 0.9809], ["Y", 0.0858, 0.6198, 0.5213], ["O", 0.4088, 0.795, 0.7614], ["O", 0.2058, 0.4867, 0.5479], ["O", 0.5716, 0.4807, 0.4989], ["Al", 0.4495, 0.8313, 0.5097], ["O", 0.7641, 0.3231, 0.4759], ["Al", 0.3346, 0.6606, 0.7669], ["O", 0.2417, 0.1679, 0.6892], ["Al", 0.5364, 0.11, 0.523], ["O", 0.5927, 0.2992, 0.6824], ["Al", 0.6507, 0.0381, 0.9216], ["O", 0.4174, 0.6017, 0.5637], ["O", 0.4634, 0.0774, 0.7131], ["O", 0.3777, 0.3663, 0.4684], ["O", 0.8896, 0.8931, 0.4429], ["O", 0.1694, 0.7169, 0.5739], ["O", 0.7884, 0.2203, 0.7419], ["O", 0.0262, 0.1531, 0.7374], ["O", 0.4739, 0.4115, 0.6051], ["O", 0.4992, 0.9736, 0.4946], ["O", 0.0, 0.276, 0.6672], ["O", 0.4987, 0.3872, 0.9431], ["O", 0.4007, 0.7224, 0.6675], ["Al", 0.3303, 0.1371, 0.7324], ["Al", 0.7779, 0.5123, 0.6627], ["Al", 0.1209, 0.3813, 0.8816], ["O", 0.6556, 0.063, 0.6613], ["O", 0.2797, 0.5531, 0.9538], ["Y", 0.3451, 0.7606, 0.6016], ["Al", 0.6382, 0.6574, 0.8379], ["O", 0.8432, 0.8989, 0.8058], ["Al", 0.2358, 0.2147, 0.9479], ["O", 0.1847, 0.8689, 0.8239], ["O", 0.6859, 0.6062, 0.5652], ["O", 0.3167, 0.3216, 0.9778], ["Al", 0.1564, 0.9521, 0.7802], ["O", 0.0314, 0.6638, 0.8169], ["O", 0.4481, 0.3735, 0.8381], ["O", 0.9415, 0.5967, 0.5688], ["O", 0.8188, 0.7508, 0.4954], ["O", 0.2438, 0.3233, 0.9067], ["Al", 0.5528, 0.0957, 0.8582], ["O", 0.4475, 0.1927, 0.6323], ["Y", 0.4803, 0.8723, 0.701], ["Al", 0.9144, 0.084, 0.5542], ["O", 0.912, 0.9224, 0.8883], ["Al", 0.8946, 0.3409, 0.5067], ["O", 0.2964, 0.3092, 0.5802], ["O", 0.845, 0.9297, 0.6545], ["O", 0.5512, 0.7742, 0.857], ["O", 0.4214, 0.018, 0.8661], ["O", 0.0819, 0.0356, 0.6525], ["O", 0.4846, 0.8488, 0.5635], ["O", 0.3422, 0.8169, 0.8939], ["Al", 0.8542, 0.8479, 0.9301], ["Y", 0.602, 0.3752, 0.8873], ["O", 0.317, 0.7909, 0.488], ["O", 0.8955, 0.3375, 0.9719], ["O", 0.274, 0.0356, 0.768], ["O", 0.0567, 0.817, 0.5147], ["O", 0.0292, 0.48, 0.911], ["Y", 0.2892, 0.0784, 0.6175], ["O", 0.8979, 0.8537, 0.9841], ["Al", 0.4907, 0.2827, 0.797], ["Al", 0.3365, 0.4947, 0.8333], ["Al", 0.5507, 0.5983, 0.5356], ["O", 0.7146, 0.7648, 0.9247], ["O", 0.5659, 0.7276, 0.5048], ["Al", 0.328, 0.4832, 0.5856], ["O", 0.6607, 0.0182, 0.5779], ["O", 0.5706, 0.3738, 0.7592], ["O", 0.7692, 0.0022, 0.9509], ["Al", 0.5377, 0.1514, 0.6723], ["O", 0.3658, 0.5341, 0.886], ["O", 0.1655, 0.6811, 0.8955], ["Y", 0.7073, 0.81, 0.5477], ["O", 0.239, 0.6446, 0.7241], ["O", 0.996, 0.8455, 0.5983], ["Al", 0.9272, 0.8742, 0.4958], ["O", 0.936, 0.1925, 0.5141], ["O", 0.243, 0.9216, 0.5866], ["O", 0.3015, 0.0739, 0.9428], ["O", 0.3482, 0.8785, 0.9749], ["O", 0.8626, 0.1482, 0.6023], ["Al", 0.0012, 0.9072, 0.6474], ["O", 0.2539, 0.5607, 0.6308], ["O", 0.0681, 0.045, 0.5529], ["O", 0.8312, 0.6596, 0.6627], ["O", 0.0369, 0.3149, 0.5763], ["O", 0.0472, 0.5065, 0.7492], ["O", 0.7948, 0.5004, 0.9362], ["O", 0.9192, 0.6983, 0.9195], ["O", 0.7942, 0.6796, 0.847], ["O", 0.5377, 0.9328, 0.9307], ["Al", 0.4228, 0.4109, 0.7407], ["O", 0.0372, 0.9008, 0.7538], ["Al", 0.8821, 0.7474, 0.81], ["O", 0.7912, 0.3928, 0.5446], ["Al", 0.6602, 0.3613, 0.5155], ["Al", 0.1114, 0.8768, 0.5621], ["O", 0.3729, 0.2711, 0.7586], ["O", 0.4318, 0.9459, 0.6382], ["O", 0.4066, 0.4686, 0.6913], ["Al", 0.5659, 0.7859, 0.9118], ["O", 0.9495, 0.3752, 0.8072], ["O", 0.6274, 0.5335, 0.667], ["Al", 0.3486, 0.4277, 0.9314], ["Al", 0.8993, 0.3807, 0.9176], ["Al", 0.8318, 0.9892, 0.8506], ["O", 0.6582, 0.8257, 0.618], ["O", 0.1272, 0.6269, 0.4546], ["Y", 0.0435, 0.7054, 0.7334], ["Al", 0.9389, 0.2925, 0.6169], ["O", 0.0059, 0.2792, 0.8843], ["O", 0.5729, 0.2588, 0.5421], ["O", 0.4734, 0.6963, 0.9437], ["Y", 0.9519, 0.3382, 0.7351], ["O", 0.2875, 0.6634, 0.8205], ["Al", 0.1579, 0.7267, 0.8437], ["Al", 0.3269, 0.6678, 0.9151], ["O", 0.684, 0.0082, 0.8676], ["O", 0.6604, 0.8018, 0.7046], ["Al", 0.8121, 0.5195, 0.5742]]}, "definitions": "The barrier for holes is the channel's valence edge less the insulator's, and that for electrons is the insulator's conduction edge less the channel's. By our own rule, the glass's valence edge passes over one filled level for every 20 anions, which in oxides usually puts it 0.2 to 0.7 eV under the highest, and with nitrogen can put it further. Its conduction edge passes over up to as many empty levels that are spread over fewer than ten atoms.", "run_times": ["r²SCAN and HSE06 on the channel's crystal in our DFT code (8 atoms): 46 s on 16 vCPUs (Intel Xeon).", "melt, quench and vibrations of the glass with PET-MAD, 6 runs (115 atoms): 1,023 to 2,769 s each on 4 vCPUs (AMD EPYC, Intel Xeon).", "r²SCAN relaxation of the glass in our DFT code, 6 runs (115 atoms): 111 to 410 s each on 16 vCPUs (AMD EPYC, Intel Xeon).", "levels of the glass in our DFT code, once with HSE06 and twice with dielectric-dependent PBE0, 6 runs (115 atoms): 162 to 197 s each on 16 vCPUs (AMD EPYC).", "melt and quench of the insulator on the channel with PET-MAD, 10 runs (250 atoms): 612 to 1,715 s each on 16 vCPUs (AMD EPYC, Intel Xeon).", "r²SCAN relaxation of the stack in our DFT code, 10 runs (250 atoms): 239 to 473 s each on 16 vCPUs (AMD EPYC, Intel Xeon)."]}